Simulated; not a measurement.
{"formula": "SrGa2Si2O8", "space_group": "P2_1/c", "property": "point defect", "of": {"defect": "interstitial H"}, "method": {"name": "r²SCAN supercell at one k-point, searched from several starting structures in PBEsol, corrected for its size, and set against HSE06's band edges", "program": "VASP 6.6.1, with our DFT code for the band edges and the permittivity, and pydefect 0.10.1 for the correction", "known_error": "Hydrogen's levels were 0.07 eV from measured ones on average in eight semiconductors, though in wide gaps it came out deep where a shallow state is also seen; formation energies were 0.5 eV off for Schottky and Frenkel pairs, nearly all in halides, and a like calculation of neutral oxygen vacancies was 0.8 eV off."}, "notes": ["Charges from +1 to −1 were calculated, in a supercell of 104 atoms whose images lie 12.2 Å apart. There, at one mean-value k-point, away from Γ, VASP relaxed eleven defect structures with PBEsol, and then, with r²SCAN, the best at each charge that the defect held. A relaxation stops, often at its first step in the second functional, once it is predicted to gain under 4 meV more in the first or 8 meV in the second, and that gain is counted. One that runs out of steps may have up to 50 meV left. The size correction (after Kumagai and Oba) uses a static permittivity of 6.5 to 7.1 by axis.", "Only its likeliest places were calculated, so a lower one may have been missed. Only the nearest neighbours are listed, so longer bonds may be left out. HSE06 often makes so wide a gap too narrow, by a few tenths of an eV or, in the widest, by over 2 eV, so levels may lie further from one edge or both than is given, and one just inside the true gap may be missed. The edges' error also passes into the formation energies of charged states, and of those with a shallow or localised carrier.", "The remaining notes are on the crystal's structure and ground state.", "The gap in r²SCAN is typically 20 to 30% too narrow, by our tests."], "caution": "Some of these results are doubtful; see the notes after them.", "values": {"host_band_gap_eV": 5.97, "stable_charges": [1, -1], "transition_levels": [{"charges": "+1/-1", "above_valence_band_eV": 4.38, "below_conduction_band_eV": 1.59}], "formation_energy_with_fermi_level_at_valence_band_top_eV": {"+1": -2.19, "-1": 6.57}, "formation_energy_with_fermi_level_in_mid_gap_eV": 0.79, "growth_for_these_energies": {"favours_the_defect": "most", "chemical_potentials_from_elements_at_0_K_eV": {"H": -0.71}, "in_equilibrium_with": ["H₂ gas at 1000 K and 1 bar"]}}, "structure": {"cell": {"a": 8.406, "b": 9.512, "c": 9.01, "beta": 90.72}, "sites": [["Sr", "4e", 0.2484, 0.0865, 0.1113], ["Ga", "4e", 0.0731, 0.6902, 0.0534], ["Ga", "4e", 0.4305, 0.0747, 0.7282], ["Si", "4e", 0.0595, 0.0817, 0.7435], ["Si", "4e", 0.4463, 0.7008, 0.062], ["O", "4e", 0.0115, 0.0689, 0.3098], ["O", "4e", 0.0593, 0.6285, 0.6232], ["O", "4e", 0.0635, 0.1932, 0.6074], ["O", "4e", 0.2365, 0.0741, 0.8197], ["O", "4e", 0.2747, 0.6441, 0.0067], ["O", "4e", 0.4261, 0.1965, 0.5727], ["O", "4e", 0.4382, 0.6363, 0.6193], ["O", "4e", 0.4842, 0.0985, 0.3058]], "relaxed_in": "r²SCAN", "starting_structure": "a calculated one from the Materials Project"}, "ground_state": {"method": "r²SCAN", "program": "our DFT code", "energy_above_hull_meV_per_atom": 0, "magnetic_order": "none"}, "notes_on_the_results": {"notes": ["Aligned by the mean electrostatic potential, HSE06's valence-band top lies 0.85 eV below r²SCAN's, and its conduction-band bottom 0.36 eV above r²SCAN's, whose gap is 4.76 eV with the supercell's settings. Unless it is said below, a deep level stays put while those edges move, so its depth changes by that edge's shift.", "The level (+1/−1) takes more than one electron at once (negative U), and there the charge 0 lies 0.34 eV higher with its electron self-trapped (and its self-interaction taken out).", "At a charge of +1, it has 1 O at 0.97 Å. At a charge of −1, it has 1 Ga at 1.63 Å.", "The following capture's numbers are only for information, and aren't settled, since one of its two states is never stable. At a charge of 0 the defect can capture a hole from the valence-band top, which frees 4.72 eV. The atoms then move, by 4.8 amu^½ Å in mass-weighted distance, and give 2.15 eV to phonons, so the emission peaks at 2.57 eV. Of that relaxation, 0.37 eV is the correction for the cell's size, mostly for the ions' polarisation beyond it. The motion and its forces are only those within the cell. By the forces that set off that motion, the phonons' mean energy is 61 meV, and so the Huang–Rhys factor is 36. That makes the band 0.85 eV wide at half its height in the cold, and 0.94 eV at 300 K. The two states' parabolas cross 0.77 eV up, which is the classical barrier to capture without light. Any error in HSE06's gap passes into these energies. This capture is at the level (+1/0), 4.72 eV above the valence-band top and 1.25 eV below the conduction-band bottom. That isn't among the levels above, since the state at a charge of 0 misses being stable by 0.34 eV where it comes nearest. In that state the electron traps itself. 50% of its orbital is on one Ga, with 40% in all on four O nearby. The Ga's 4 bonds to O, of 1.80 to 1.97 Å, lengthen by between 0.10 and 0.41 Å. The Ga moves 0.23 Å relative to those neighbours.", "With the Fermi level at the valence-band top, the formation energy is 2.53 eV at a charge of 0. By these runs that charge is never stable.", "H₂ is taken as no richer than at 1000 K and 1 bar, and all else is at 0 K. Steam and hydrogen's other gaseous compounds are counted only as solids at 0 K, so in a crystal that hydrogen reduces easily the true formation energy is higher. With the Fermi level less than 2.19 eV above the valence-band top its energy is below zero, so it would form until it had pushed the Fermi level back.", "The remaining notes are on the crystal's structure and ground state.", "Learned potentials relaxed some other structures of this formula and put them higher, and DFT didn't calculate them, so one may still be lower."]}, "run_times": {"this_property": ["Our DFT code, r²SCAN single point (52 atoms, 16 k-points): 17 s on 16 vCPUs (Intel Xeon).", "Our DFT code, HSE06 single point (52 atoms, 8 k-points): 2.5 min on 32 vCPUs (Intel Xeon).", "Our DFT code, r²SCAN single point with band energies (52 atoms, 36 k-points, bands at 4 k-points): 33 s on 16 vCPUs (Intel Xeon).", "Our DFT code, r²SCAN DFPT Γ-point phonons, permittivity and Born charges with their ground state (52 atoms, 16 k-points, further k-points of its own for the field's response): 5.0 min on 16 vCPUs (Intel Xeon).", "pydefect, finite-size charge corrections, 16 runs: 2 to 3 s each on 4 vCPUs (AMD EPYC), summing to 39 s.", "Its runs, timed or not, include those on the perfect crystal, and any on an element, but not those behind its hull of competing phases."]}}